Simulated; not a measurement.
{"formula": "Sc5Pd4Ag", "space_group": "P4/mmm", "property": "orbital make-up of the electronic states", "method": {"name": "r²SCAN, with Löwdin's projections of the states", "program": "our DFT code", "known_error": "In our tests on 61 crystals, our DFT code and VASP agreed within 0.05 eV on a centre and 1 point on a share nine times in ten, but another choice of orbitals often changes a share by 10 to 60% of itself, and typically moves a centre by 0.1 eV, or by 0.3 for an early metal's d and 0.7 for a metal's p."}, "notes": ["Our DFT code projects the states on free atoms' orbitals, made orthogonal by Löwdin's method, and our own script averages over energy, so counts and shares are approximate.", "A shell's centre is the mean energy of the middle 80% of its filled states, over all its element's atoms, and its marks are the means around their 10% and 90% points. Its count includes its share of the bonds, so a formally empty shell has one too.", "Energies are from the Fermi level, and states are counted down to −12 eV, or −17 for Sc 3d. A shell may have gaps between its marks, so its centre is a mean and needn't be a level. Weight in a distant band can pull a mark far out, and the centre too.", "Densities of states are of both spins, and are converged to about 5%, except beside narrow peaks and in dips. Those at the Fermi level are averaged over about 0.1 eV, so beside a steep edge they take in its tail.", "The rest of the states lies in shells that aren't named, such as most elements' outer s, or in no orbital, as between the atoms. Most metals' empty p shells aren't projected on, so their neighbours' counts and shares take in part of that weight.", "The d shell of Sc is wide enough to take in part of the neighbours' states, so its weight in the filled states and at the Fermi level can be too high."], "values": {"filled_shells": {"Sc 3d": {"electrons_per_atom": 1.8, "centre_eV": -2.32, "lower_mark_eV": -4.7, "upper_mark_eV": -0.3}, "Pd 4d": {"electrons_per_atom": 9.3, "centre_eV": -3.75, "lower_mark_eV": -4.6, "upper_mark_eV": -2.6}, "Ag 4d": {"electrons_per_atom": 9.7, "centre_eV": -5.37, "lower_mark_eV": -5.8, "upper_mark_eV": -4.5}}, "states_at_the_fermi_level_per_eV_per_atom": 0.67, "mean_states_per_eV_per_atom_in_ranges_from_the_fermi_level": {"−1.5 to 0 eV": 0.5, "−0.3 to 0 eV": 0.57, "0 to 0.3 eV": 0.79, "0 to 1.5 eV": 1.16}, "shares_at_the_fermi_level_percent": {"Sc 3d": 57, "Pd 4d": 13, "Ag 4d": 1, "the rest": 30}, "states_at_the_fermi_level_per_eV_per_atom_of_its_element": {"Sc 3d": 0.76, "Pd 4d": 0.21, "Ag 4d": 0.063}}, "structure": {"cell": {"a": 3.32, "c": 16.569}, "sites": [["Sc", "1a", 0, 0, 0], ["Sc", "2g", 0, 0, 0.1962], ["Sc", "2g", 0, 0, 0.392], ["Pd", "2h", 0.5, 0.5, 0.0979], ["Pd", "2h", 0.5, 0.5, 0.2949], ["Ag", "1d", 0.5, 0.5, 0.5]], "relaxed_in": "r²SCAN", "starting_structure": "a calculated one from the Alexandria database"}, "ground_state": {"method": "r²SCAN", "program": "our DFT code", "energy_above_hull_meV_per_atom": 1, "magnetic_order": "none"}, "notes_on_the_results": {"notes": ["Within 1.5 eV of the Fermi level the density of states, per eV and atom and averaged over about 0.1 eV, is highest (1.89) at +1.00 eV. Within 1.5 eV of the Fermi level it is lowest (0.35) at the lower end of that range."]}, "run_times": {"this_property": ["Our DFT code, r²SCAN single point with density of states (10 atoms, 363 k-points, 1,600-point k-mesh for the density of states): 17 s on 16 vCPUs (AMD EPYC)."]}}